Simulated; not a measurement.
{"formula": "BaPdSn3", "space_group": "I4mm", "property": "Mössbauer parameters", "of": {"nucleus": "119Sn"}, "method": {"name": "r²SCAN", "program": "dft", "known_error": "In our tests its isomer shifts missed 27 measured ones by 0.12 mm/s on average, and its splittings were typically a quarter off, and too large for tin(II)."}, "notes": ["The parameters are for atoms at rest. The splitting has the sign of eQVzz, for the excited nucleus's tabulated quadrupole moment Q of −132 mb (Stone, IAEA, INDC(NDS)-0833, 2021). A site's number counts its element's sites in the structure's order.", "The isomer shift is against CaSnO₃ or SnO₂, from the density at the nucleus by a straight line that is fitted to measured shifts. How well it ranks similar crystals hasn't been tested.", "Spin–orbit coupling is left out, which can move the gradients at and beside Sn. In our tests it moved some heavy elements' by next to nothing, and Bi's in Bi₂Se₃ by over half."], "structure": {"cell": {"a": 4.934, "c": 11.221}, "sites": [["Ba", "2a", 0, 0, 0], ["Pd", "2a", 0, 0, 0.3501], ["Sn", "2a", 0, 0, 0.5879], ["Sn", "4b", 0, 0.5, 0.2503]], "relaxed_in": "r²SCAN", "starting_structure": "a calculated one from the Materials Project"}, "values": {"sites": {"Sn1": {"isomer_shift_mm_per_s": 2.17, "quadrupole_splitting_mm_per_s": 0.66, "Vzz_1e21_V_per_m2": -7.93, "asymmetry": 0, "Vzz_axis": "along c (towards a neighbouring Pd)"}, "Sn2": {"isomer_shift_mm_per_s": 2.26, "quadrupole_splitting_mm_per_s": -1.39, "Vzz_1e21_V_per_m2": 16.6, "asymmetry": 0.25, "Vzz_axis": "at right angles to c"}}, "mean_isomer_shift_mm_per_s": 2.23}, "ground_state": {"method": "r²SCAN", "program": "dft", "energy_above_hull_meV_per_atom": 0, "magnetic_order": "none"}, "notes_on_the_results": {"notes": ["By Löwdin's projections, Sn1's valence shell holds 1.42 s and 2.65 p electrons, of which the p orbital along the axis of Vzz holds 0.94 electrons, and the two across it 0.85 each on average; Sn2's valence shell holds 1.48 s and 2.57 p electrons, of which the p orbital along the axis of Vzz holds 0.72 electrons, and the two across it 0.92 each on average. These counts move charge from anions to cations, so they compare only between sites with like neighbours, and to about 0.03 electron. They can explain a change of tens of percent in a gradient, but no smaller one. In a few test crystals an s electron was worth about +3.6 mm/s of shift, and a p electron −0.4."]}, "run_times": {"this_property": ["r²SCAN single point with electric field gradients (5 atoms, 3,200 k-points): 14 s on 16 vCPUs (AMD EPYC).", "r²SCAN single point with electric field gradients (5 atoms, 1,600 k-points): 18 s on 4 vCPUs (AMD EPYC).", "r²SCAN single point (5 atoms, 600 k-points): 15 s on 4 vCPUs (AMD EPYC).", "Together these used 5.9 vCPU-minutes."]}}